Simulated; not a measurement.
{"formula": "YMg10Ag2", "space_group": "Fmmm", "property": "surface energy and work function", "of": {"face": "(0 0 1)", "terminations": ["2 Mg, with 2 Mg at 1.18 Å and 2 Mg at 2.08 Å beneath it as cut", "2 Mg, with 2 Mg at 0.91 Å and YAg2 at 2.36 Å beneath it as cut"]}, "method": {"name": "r²SCAN on a slab", "program": "dft", "known_error": "In our r²SCAN tests, work functions were 0.2 eV too low on average and up to 0.7 (37 faces of 16 crystals), and five elements' mean surface energies within 21% of measurement; compounds' are untested."}, "notes": ["The surface stress is rough: in our test on one face of a metal, it went from 0.8 to 1.9 N/m with the mesh and the thickness.", "The cut breaks 44.4 Mg–Mg (2.97 to 3.71 Å) and 4.9 Y–Mg (3.81 Å) bonds per nm², for the two new faces together.", "The slab's two sides differ, so its energy and stress are their means, and any pair of numbers is in the order of the terminations.", "The slab is bare and stoichiometric. A learned potential (PET-OMat) chose its cut and starting positions, from which r²SCAN relaxed it, with its middle held. A reconstruction may have been missed, and no other thickness was tried."], "structure": {"cell": {"a": 5.731, "b": 14.164, "c": 14.131}, "sites": [["Y", "4a", 0, 0, 0], ["Mg", "8d", 0.25, 0, 0.25], ["Mg", "16m", 0, 0.11, 0.3975], ["Mg", "16m", 0, 0.1793, 0.1667], ["Ag", "8e", 0.25, 0.25, 0]], "relaxed_in": "r²SCAN", "starting_structure": "a calculated one from the Alexandria database", "slab": {"atoms": 26, "thickness_A": 14.1, "surface_cell": {"a": 5.73, "b": 7.64, "gamma": 68.0}}}, "values": {"mean_surface_energy_J_per_m2": 0.89, "work_function_eV": [3.91, 3.6], "mean_tensile_surface_stress_averaged_over_directions_N_per_m": 0.3, "outer_atoms_move_out_from_slab_middle_A": [{"Mg": 0.02}, {"Mg": -0.2}]}, "ground_state": {"method": "r²SCAN", "program": "dft", "energy_above_hull_meV_per_atom": 19, "magnetic_order": "none"}, "notes_on_the_results": {"notes": ["Another cut of this face gives 0.86 J/m²."]}, "run_times": {"this_property": ["The learned potential PET-OMat, first guess at the structure, which DFT may not use (13 atoms): 5 s on 4 vCPUs (AMD EPYC).", "The learned potential PET-OMat, screening and relaxations of candidate slabs, 3 runs (at most 112 atoms): from 57 s (1 face) to 5.5 min (12 faces) on 16 vCPUs, summing to 7.7 min.", "r²SCAN relaxation in a fixed cell, 7 runs (cell with vacuum): from 30 s (26 atoms, 49 k-points, 3 steps) to 3.7 min (78 atoms, 16 k-points, 4 steps) on 16 vCPUs (Intel Xeon), summing to 9.2 min.", "r²SCAN single point, 12 runs: from 10 s (13 atoms, 10×10×10 k-mesh) to 2.1 min (39 atoms, 60 k-points, cell with vacuum) on 16 vCPUs, summing to 13 min.", "Together these used 7.9 vCPU-hours.", "These runs were for 7 cuts of its faces together."]}}